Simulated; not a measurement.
{"formula": "SrCaMg2F8", "space_group": "I-4", "property": "infrared spectrum", "method": {"name": "r²SCAN, from the harmonic vibrations at Γ and the Born charges", "program": "dft", "known_error": "In our tests of r²SCAN on 200 measured infrared and Raman lines of 41 crystals, half of the frequencies were within 1.6% and nine in ten within 7%, soft ones worst, but no intensity was compared with a measurement."}, "notes": ["By symmetry, the optical modes are 6A, seen in Raman spectra alone; and 9B + 9E, seen in both Raman and infrared spectra.", "Only a few kinds of bond are examined in naming a mode's motion, so it may also stretch others.", "The lines are at their harmonic, transverse frequencies. Stability away from Γ wasn't calculated. Intensities are areas, averaged over directions and for a mole of the formula as it's written. A relative one has the largest as 100, and is null where symmetry forbids the line. Brackets give the direction of the field that is absorbed. Only the main shares of the kinetic energy are given.", "The remaining notes are on the crystal's structure and ground state.", "The gap of a halide in r²SCAN is typically 25 to 35% too narrow, by our tests."], "caution": "Some of these results are doubtful; see the notes after them.", "values": {"infrared_active_lines": 18, "strongest_line_cm-1": 502, "its_intensity_km_per_mol": 962, "total_intensity_km_per_mol": 3044, "highest_polar_longitudinal_frequency_cm-1": 601, "lines": [{"frequency_cm-1": 74, "symmetry": "E (⊥ c)", "relative_intensity": 34, "raman_active": true, "kinetic_energy": "F 86%"}, {"frequency_cm-1": 78, "symmetry": "B (∥ c)", "relative_intensity": 0, "raman_active": true, "kinetic_energy": "F 57%, Mg 31%"}, {"frequency_cm-1": 96, "symmetry": "B (∥ c)", "relative_intensity": 16, "raman_active": true, "kinetic_energy": "F 72%, Mg 27%", "motion": "bends MgF₄ groups"}, {"frequency_cm-1": 139, "symmetry": "A", "relative_intensity": null, "raman_active": true, "kinetic_energy": "F 100%", "motion": "turns MgF₄ groups"}, {"frequency_cm-1": 145, "symmetry": "E (⊥ c)", "relative_intensity": 1, "raman_active": true, "kinetic_energy": "F 55%, Mg 19%, Sr 16%"}, {"frequency_cm-1": 176, "symmetry": "A", "relative_intensity": null, "raman_active": true, "kinetic_energy": "F 100%", "motion": "turns MgF₄ groups"}, {"frequency_cm-1": 179, "symmetry": "E (⊥ c)", "relative_intensity": 0, "raman_active": true, "kinetic_energy": "F 42%, Sr 31%, Ca 16%"}, {"frequency_cm-1": 188, "symmetry": "B (∥ c)", "relative_intensity": 10, "raman_active": true, "kinetic_energy": "Sr 52%, F 38%"}, {"frequency_cm-1": 209, "symmetry": "A", "relative_intensity": null, "raman_active": true, "kinetic_energy": "F 100%", "motion": "bends MgF₄ groups"}, {"frequency_cm-1": 230, "symmetry": "B (∥ c)", "relative_intensity": 8, "raman_active": true, "kinetic_energy": "Ca 51%, F 39%"}, {"frequency_cm-1": 243, "symmetry": "E (⊥ c)", "relative_intensity": 8, "raman_active": true, "kinetic_energy": "F 57%, Mg 21%"}, {"frequency_cm-1": 259, "symmetry": "E (⊥ c)", "relative_intensity": 52, "raman_active": true, "kinetic_energy": "F 57%, Ca 37%"}, {"frequency_cm-1": 265, "symmetry": "B (∥ c)", "relative_intensity": 0, "raman_active": true, "kinetic_energy": "F 67%, Ca 17%"}, {"frequency_cm-1": 278, "symmetry": "E (⊥ c)", "relative_intensity": 5, "raman_active": true, "kinetic_energy": "F 79%"}, {"frequency_cm-1": 307, "symmetry": "E (⊥ c)", "relative_intensity": 0, "raman_active": true, "kinetic_energy": "F 79%", "motion": "bends MgF₄ groups"}, {"frequency_cm-1": 317, "symmetry": "B (∥ c)", "relative_intensity": 29, "raman_active": true, "kinetic_energy": "F 81%", "motion": "bends MgF₄ groups"}, {"frequency_cm-1": 335, "symmetry": "B (∥ c)", "relative_intensity": 6, "raman_active": true, "kinetic_energy": "F 82%", "motion": "bends MgF₄ groups"}, {"frequency_cm-1": 357, "symmetry": "A", "relative_intensity": null, "raman_active": true, "kinetic_energy": "F 100%", "motion": "bends MgF₄ groups"}, {"frequency_cm-1": 439, "symmetry": "A", "relative_intensity": null, "raman_active": true, "kinetic_energy": "F 100%", "motion": "stretches Mg–F symmetrically"}, {"frequency_cm-1": 449, "symmetry": "A", "relative_intensity": null, "raman_active": true, "kinetic_energy": "F 100%", "motion": "stretches Mg–F symmetrically"}, {"frequency_cm-1": 462, "symmetry": "B (∥ c)", "relative_intensity": 34, "raman_active": true, "kinetic_energy": "F 65%, Mg 35%", "motion": "stretches Mg–F antisymmetrically"}, {"frequency_cm-1": 502, "symmetry": "E (⊥ c)", "relative_intensity": 100, "raman_active": true, "kinetic_energy": "Mg 52%, F 48%", "motion": "stretches Mg–F antisymmetrically"}, {"frequency_cm-1": 504, "symmetry": "B (∥ c)", "relative_intensity": 0, "raman_active": true, "kinetic_energy": "F 53%, Mg 46%", "motion": "stretches Mg–F antisymmetrically"}, {"frequency_cm-1": 521, "symmetry": "E (⊥ c)", "relative_intensity": 10, "raman_active": true, "kinetic_energy": "F 54%, Mg 46%", "motion": "stretches Mg–F antisymmetrically"}]}, "structure": {"cell": {"a": 5.33, "c": 11.206}, "sites": [["Sr", "2a", 0, 0, 0], ["Ca", "2c", 0, 0.5, 0.25], ["Mg", "2b", 0, 0, 0.5], ["Mg", "2d", 0, 0.5, 0.75], ["F", "8g", 0.165, 0.252, 0.4089], ["F", "8g", 0.1827, 0.749, 0.8346]], "relaxed_in": "r²SCAN", "starting_structure": "a calculated one from the Alexandria database"}, "ground_state": {"method": "r²SCAN", "program": "dft", "energy_above_hull_meV_per_atom": 67, "magnetic_order": "none"}, "notes_on_the_results": {"notes": ["The Born charges, as means over directions and each element's atoms, are 2.37 for Sr, 2.33 for Ca, 2.01 for Mg and −1.09 for F.", "In this method a strain lowers the structure's energy, so it is mechanically unstable, and these values are for it undistorted."]}, "run_times": {"this_property": ["r²SCAN DFPT Γ-point phonons, permittivity and Born charges with their ground state (12 atoms, 75 k-points, further k-points of its own for the field's response): 37 s on 16 vCPUs (Intel Xeon)."]}}